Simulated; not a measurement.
{"reaction": "SiMe(NMe2)3 + H2O → SiMe(NMe2)2(OH) + HNMe2", "what": "Exchange of NMe2 in tris(dimethylamino)(methyl)silane with H2O, in the gas", "ligands": {"Me": "methyl", "NMe2": "dimethylamido", "OH": "hydroxo"}, "about": "Each species is calculated as one uncharged molecule in vacuum, in its lowest form found, whatever its form in a real solid, liquid or vapour. Molecules are chosen to fill series, and some have never been made.", "series": ["Exchange of X in SiMeX3 with H2O, in the gas", "Exchange of NMe2 in Si(NMe2)3Z with H2O, in the gas", "Exchange of NMe2 in SiMe(NMe2)3 with a co-reactant, in the gas"], "method": {"program": "The DFT code, in Gaussian basis sets, with all electrons and scalar relativity (X2C).", "structures": "Shapes, conformers and spins were searched with the learned potential OrbMol-v2. The lowest few of each spin were then relaxed in PBE0-D3(BJ), which also gave the harmonic vibrations. That used x2c-TZVPPall on C and H, and the energies' basis on other atoms.", "energies": "Single points on those structures, each with a search for lower electronic states, in x2c-TZVPPall (quadruple zeta from K on) with added diffuse functions, and with no counterpoise correction. Open shells are unrestricted, and so is a singlet where that lowers it. Each species has the spin that is lowest in ωB97M-V, which is the main method. ωB97M(2) is a double hybrid.", "CCSD(T)": "On restricted Hartree–Fock orbitals, in x2c-TZVPPall, plus MP2's change on going to x2c-QZVPPall with added diffuse functions. Hf to Hg instead have cc-pwCVTZ-PP and cc-pwCVQZ-PP, with core potentials. The valence is correlated, with any shells just under it, and the rest is frozen. It isn't extrapolated to a complete basis.", "thermal_terms": "An ideal gas at 1 bar, of rigid rotors with PBE0-D3(BJ)'s unscaled harmonic vibrations. The entropy of modes under about 100 cm⁻¹ is damped by Grimme's formula. Only one conformer counts, so entropies and free energies of floppy molecules are rough. All the methods share these terms, and the spin–orbit shift.", "charges_and_bond_orders": "Intrinsic charges and spin populations come from the DFT code's own form of intrinsic atomic orbitals, and bond orders are Wiberg–Mayer indices in similar orbitals.", "spin_orbit_coupling": "Only degenerate radicals' first-order lowering is counted, from their PBE0 orbitals, or for a free atom from the DFT code's built-in PBE atom."}, "check_against_measurements": "This reaction counts as unchecked, as the check had too few cases like it. On 30 measured exchange enthalpies (nearly all the mean, per ligand, of replacing all of a centre's halides, methyls or hydrides with HF or water), ωB97M-V is off by a mean of 5 kJ/mol (11%), and passes the marks that were set beforehand.", "check_of_the_search": "Of 139 random reactions that were searched again, with 2.5 times the effort and other random starts, 0 of 263 species and 2 of 32 saddles came out over 4 kJ/mol lower. The largest fall in a barrier was 41 kJ/mol (13%). The reaction enthalpies moved by a mean of 0.1 kJ/mol (0.04%). That leaves out 1 whose repeat hadn't ended.", "products_less_reactants": {"enthalpy_at_298_K_kJ_per_mol": {"ωB97M-V": -42.4, "PBE0-D3(BJ)": -40.6, "r²SCAN-D4": -47.5, "ωB97M(2)": -43.0, "CCSD(T)": -42.2}, "agreement": "The 5 values agree on its sign. They span 7 kJ/mol, or 16% of ωB97M-V's.", "its_parts_kJ_per_mol": {"ωB97M-V electronic energy": -45.9, "spin–orbit shift": 0.0, "PBE0-D3(BJ) zero-point energy": 8.2, "heating to 298 K": -4.7}, "PBE0-D3(BJ)_entropy_at_298_K_J_per_mol_K": 28, "ωB97M-V_Gibbs_energy_at_1_bar_kJ_per_mol": {"298 K": -51, "500 K": -58, "700 K": -65}, "D3(BJ)_dispersion's_part_of_PBE0's_value_kJ_per_mol": 14.9}, "barrier": {"path": "One step, in the reactant's spin, in which one molecule of the co-reactant binds to the centre, and passes a hydrogen to the leaving ligand's donor atom. No other mechanism was searched, and one may be faster. Any complex of the two reactants isn't calculated here. Where a Lewis acid meets a base such as NH3 or H2O, the barrier from their complex can be higher by 100 kJ/mol or more.", "search": "It's the lowest found in 32 tries with the learned potential OrbMol-v2, refined in PBE0-D3(BJ). Only the potential's own saddle, which lies close by, was followed downhill to both sides.", "check_against_measurements": "This kind of step is unchecked, as the check had no such case. A check on 9 measured activation energies (of β-hydride elimination from alkyls of B, Al and Ga, and of the decay of SiH4, Si2H6 and GeH4) missed its marks, as only 5 gave a saddle in PBE0. With ωB97M-V added for such saddles, 9 of the same cases give one, and ωB97M-V is off by a mean of 10 kJ/mol (6.3%), and most on Si2H6, whose saddle lies under its products. Its changes between like molecules are 83% off, and too few are clear for a verdict.", "from_the_separate_reactants_to_the_saddle_without_tunnelling": {"enthalpy_at_298_K_kJ_per_mol": {"ωB97M-V": 89.9, "PBE0-D3(BJ)": 87.4, "r²SCAN-D4": 80.4, "ωB97M(2)": 91.5, "CCSD(T)": 93.1}, "agreement": "The 5 values agree on its sign. They span 13 kJ/mol, or 14% of ωB97M-V's.", "its_parts_kJ_per_mol": {"ωB97M-V electronic energy": 92.0, "spin–orbit shift": 0.0, "PBE0-D3(BJ) zero-point energy": 5.7, "heating to 298 K": -7.7}, "PBE0-D3(BJ)_entropy_at_298_K_J_per_mol_K": -170, "ωB97M-V_Gibbs_energy_at_1_bar_kJ_per_mol": {"298 K": 141, "500 K": 174, "700 K": 206}, "D3(BJ)_dispersion's_part_of_PBE0's_value_kJ_per_mol": -14.1}, "saddle_in_PBE0-D3(BJ)": {"imaginary_wavenumber_cm⁻¹": 675, "breaking": [{"bond": "O–H", "length_Å": 1.313, "order": 0.32}, {"bond": "Si–N", "length_Å": 1.898, "order": 0.56}], "forming": [{"bond": "N–H", "length_Å": 1.166, "order": 0.52}, {"bond": "Si–O", "length_Å": 2.247, "order": 0.24}], "moving_hydrogen's_intrinsic_charge_e": 0.34, "centre's_intrinsic_charge_e": 1.41, "atoms_Å": "Si 0.000 0.000 0.000; C -1.574 -0.862 -0.550; H -1.286 -1.775 -1.069; H -2.182 -0.270 -1.239; H -2.202 -1.138 0.298; C 1.298 -1.558 1.850; N 1.357 -0.893 0.568; C 2.522 -1.313 -0.173; H 1.310 -2.649 1.723; H 2.162 -1.296 2.477; H 0.393 -1.288 2.390; H 2.530 -2.402 -0.319; H 3.436 -1.053 0.379; H 2.547 -0.861 -1.159; C -0.565 2.539 -1.080; N 0.502 1.558 -0.959; C 1.768 2.175 -0.583; H -0.781 2.999 -0.113; H -0.280 3.321 -1.788; H -1.474 2.059 -1.444; H 2.059 2.912 -1.337; H 1.689 2.679 0.382; H 2.545 1.416 -0.517; C -1.899 1.112 1.816; N -0.540 0.772 1.492; C 0.374 1.371 2.428; H -2.042 2.202 1.881; H -2.200 0.699 2.790; H -2.598 0.740 1.070; H 0.299 2.470 2.438; H 0.172 1.035 3.456; H 1.403 1.103 2.191; O 0.654 -0.462 -2.099; H 0.608 0.829 -1.863; H -0.016 -0.841 -2.665"}}, "rates": {"method": "Transition-state theory for this one path, with no tunnelling or recrossing, for a free precursor molecule in 100 Pa of the co-reactant. It's capped where the step or its reverse would outrun the collisions of hard spheres 5 Å across. Where the two bind by over about 90 kJ/mol, most of the precursor can be held as their complex, and reacts more slowly than this. It's the forward rate alone, in the high-pressure limit, so a small molecule at a reactor's pressure can be far slower, and a surface far faster. The rates aren't checked against measurements, and an error of 10 kJ/mol changes one 8-fold at 300 °C. The methods share their entropies, whose error can be tenfold too, and isn't in the spread.", "200 °C": {"log10_of_the_rate_per_s": {"ωB97M-V": -8.7, "PBE0-D3(BJ)": -8.4, "r²SCAN-D4": -7.7, "ωB97M(2)": -8.9, "CCSD(T)": -9.1}, "spread_across_methods_in_powers_of_ten": 1.4, "in_ωB97M-V": {"set_by": "the saddle", "ΔH_kJ_per_mol": 90, "log10_of_the_prefactor_of_exp(−ΔH/RT)_per_s": 1.2}}, "300 °C": {"log10_of_the_rate_per_s": {"ωB97M-V": -6.9, "PBE0-D3(BJ)": -6.6, "r²SCAN-D4": -6.0, "ωB97M(2)": -7.0, "CCSD(T)": -7.2}, "spread_across_methods_in_powers_of_ten": 1.2, "in_ωB97M-V": {"set_by": "the saddle", "ΔH_kJ_per_mol": 90, "log10_of_the_prefactor_of_exp(−ΔH/RT)_per_s": 1.3}}, "400 °C": {"log10_of_the_rate_per_s": {"ωB97M-V": -5.5, "PBE0-D3(BJ)": -5.3, "r²SCAN-D4": -4.8, "ωB97M(2)": -5.7, "CCSD(T)": -5.8}, "spread_across_methods_in_powers_of_ten": 1.0, "in_ωB97M-V": {"set_by": "the saddle", "ΔH_kJ_per_mol": 91, "log10_of_the_prefactor_of_exp(−ΔH/RT)_per_s": 1.5}}}, "species": [{"species": "SiMe(NMe2)3", "name": "tris(dimethylamino)(methyl)silane", "formula": "C7H21N3Si", "spin": "singlet", "starts_relaxed": {"by the learned potential": 32, "by DFT, until clearly higher": 2}, "in_PBE0-D3(BJ)": {"bonds_to_the_centre": [{"ligand": "Me", "count": 1, "distances_Å": {"Si–C": 1.869}, "bond_order": 0.84, "relaxed_force_constant_N_per_m": 281, "ligand's_intrinsic_charge_e": -0.31}, {"ligand": "NMe2", "count": 3, "distances_Å": {"Si–N": 1.723}, "bond_order": 0.82, "relaxed_force_constant_N_per_m": 407, "ligand's_intrinsic_charge_e": -0.37}], "angles_degrees": {"C–Si–N": [109], "N–Si–N": [110]}, "centre's_charge_e": {"intrinsic": 1.43, "Bader": 3.09}, "dipole_moment_D": 0.22, "highest_filled_level_eV": -5.94, "orbital_gap_eV": 5.69, "zero_point_energy_kJ_per_mol": 749.2, "entropy_at_298_K_J_per_mol_K": 527, "strongest_harmonic_infrared_bands_[cm⁻¹,km/mol]": [[1021, 374], [1245, 217], [1329, 227], [2968, 517], [3012, 340]], "atoms_Å": "Si 0.000 0.000 0.000; C -1.646 -0.765 -0.445; H -1.889 -1.595 0.221; H -1.639 -1.151 -1.466; H -2.454 -0.035 -0.373; C 1.135 -2.482 0.464; N 1.240 -1.187 -0.154; C 2.567 -0.882 -0.616; H 1.418 -3.280 -0.235; H 1.787 -2.576 1.346; H 0.113 -2.674 0.792; H 2.907 -1.620 -1.354; H 3.305 -0.880 0.202; H 2.588 0.100 -1.088; C 0.233 1.178 -2.494; N 0.323 1.316 -1.065; C 0.996 2.517 -0.650; H -0.315 2.018 -2.941; H 1.224 1.145 -2.972; H -0.290 0.260 -2.764; H 2.033 2.564 -1.017; H 0.480 3.409 -1.027; H 1.024 2.579 0.438; C -1.119 1.420 2.097; N -0.058 0.571 1.625; C 1.069 0.518 2.518; H -0.792 2.462 2.226; H -1.501 1.077 3.067; H -1.954 1.424 1.395; H 1.527 1.507 2.671; H 0.772 0.143 3.506; H 1.835 -0.148 2.122"}}, {"species": "H2O", "name": "water", "formula": "H2O", "smiles": "O", "spin": "singlet"}, {"species": "SiMe(NMe2)2(OH)", "name": "bis(dimethylamino)(hydroxy)(methyl)silane", "formula": "C5H16N2OSi", "spin": "singlet", "starts_relaxed": {"by the learned potential": 32, "by DFT, until clearly higher": 3}, "in_PBE0-D3(BJ)": {"bonds_to_the_centre": [{"ligand": "Me", "count": 1, "distances_Å": {"Si–C": 1.859}, "bond_order": 0.83, "relaxed_force_constant_N_per_m": 297, "ligand's_intrinsic_charge_e": -0.32}, {"ligand": "NMe2", "count": 2, "distances_Å": {"Si–N": 1.721}, "bond_order": 0.82, "relaxed_force_constant_N_per_m": 410, "ligand's_intrinsic_charge_e": -0.37}, {"ligand": "OH", "count": 1, "distances_Å": {"Si–O": 1.657}, "bond_order": 0.76, "relaxed_force_constant_N_per_m": 432, "ligand's_intrinsic_charge_e": -0.47}], "angles_degrees": {"C–Si–N": [110, 116], "C–Si–O": [103], "N–Si–N": [106], "N–Si–O": [107, 116]}, "centre's_charge_e": {"intrinsic": 1.52, "Bader": 3.11}, "dipole_moment_D": 1.24, "highest_filled_level_eV": -6.18, "orbital_gap_eV": 5.88, "zero_point_energy_kJ_per_mol": 571.1, "entropy_at_298_K_J_per_mol_K": 473, "strongest_harmonic_infrared_bands_[cm⁻¹,km/mol]": [[865, 267], [1025, 234], [1332, 152], [2978, 324], [3018, 201]], "atoms_Å": "Si 0.000 0.000 0.000; C -1.600 -0.520 0.791; H -2.144 -1.159 0.093; H -2.245 0.329 1.027; H -1.429 -1.091 1.705; C 1.802 -2.074 0.317; N 0.998 -1.278 -0.577; C 0.765 -1.926 -1.844; H 2.793 -2.266 -0.113; H 1.940 -1.557 1.266; H 1.343 -3.052 0.524; H 0.130 -1.310 -2.479; H 0.276 -2.904 -1.722; H 1.710 -2.101 -2.374; C 2.310 1.254 0.834; N 0.955 0.864 1.133; C 0.412 1.555 2.274; H 2.685 0.698 -0.026; H 2.975 1.047 1.682; H 2.391 2.328 0.612; H -0.601 1.216 2.489; H 1.022 1.369 3.168; H 0.378 2.643 2.123; O -0.490 0.856 -1.331; H 0.201 1.242 -1.868"}}, {"species": "HNMe2", "name": "dimethylamine", "formula": "C2H7N", "smiles": "CNC", "spin": "singlet"}], "run_times": ["search over shapes, conformers and spins, with the learned potential OrbMol-v2, 4 runs (3 to 32 atoms): 13 to 241 s each on 4 vCPUs (AMD EPYC).", "PBE0-D3(BJ) relaxations and vibrations, in the DFT code (32 atoms): 95 s on 16 vCPUs (AMD EPYC).", "single points in four functionals, with PBE0's charges and bond orders, in the DFT code, 2 runs (32 to 35 atoms): 83 to 104 s each on 16 vCPUs (AMD EPYC).", "PBE0-D3(BJ) relaxations and vibrations, in the DFT code, 2 runs (3 to 10 atoms): 7 to 17 s each on 4 vCPUs (AMD EPYC).", "single points in four functionals, with PBE0's charges and bond orders, in the DFT code, 2 runs (3 to 10 atoms): 13 to 28 s each on 4 vCPUs (AMD EPYC).", "PBE0-D3(BJ) relaxations and vibrations, in the DFT code (25 atoms): 154 s on 8 vCPUs (AMD EPYC).", "single points in four functionals, with PBE0's charges and bond orders, in the DFT code (25 atoms): 89 s on 8 vCPUs (AMD EPYC).", "CCSD(T) in a triple-zeta basis, and MP2 in a quadruple-zeta one, in the DFT code, 2 runs (32 to 35 atoms): 44 to 75 s each on one H200.", "CCSD(T) in a triple-zeta basis, and MP2 in a quadruple-zeta one, in the DFT code (3 atoms): 3 s on 4 vCPUs (AMD EPYC).", "CCSD(T) in a triple-zeta basis, and MP2 in a quadruple-zeta one, in the DFT code (25 atoms): 308 s on 32 vCPUs (AMD EPYC).", "CCSD(T) in a triple-zeta basis, and MP2 in a quadruple-zeta one, in the DFT code (10 atoms): 11 s on 8 vCPUs (AMD EPYC).", "search for the saddle point, with the learned potential OrbMol-v2 (35 atoms): 1,009 s on 4 vCPUs (Intel Xeon).", "PBE0-D3(BJ) saddle search and vibrations, in the DFT code (35 atoms): 121 s on 16 vCPUs (AMD EPYC)."]}